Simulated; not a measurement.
{"formula": "Ti3SnO8", "space_group": "Immm", "property": "core-level binding energy in X-ray photoemission", "of": {"line": "O 1s"}, "method": {"name": "HSE06 without the valence electrons' spin–orbit coupling, with a core electron taken out of one atom in a supercell of 48 atoms, and the valence electrons relaxed (ΔSCF)", "program": "dft", "known_error": "In our tests without moments, this calculation in HSE06 missed 25 measured lines of B to Ti by 0.45 eV on average, mostly on the low side."}, "notes": ["The hole leaves the supercell charged. The DFT code adds 0.43 eV for its periodic images, with the electrons' permittivity of 5.5 to 6.7 that it gives in r²SCAN.", "Counted from the valence band's top, an energy tells as much of that top as of the atom's charge, and a spectrum that is counted from the Fermi level would lie higher.", "The sites of O are numbered as the structure lists them, and a value without a site is the mean over its atoms.", "The energies are the calculation's own, with no measured line to set their scale. In the supercell, the DFT code's search for a lower state of the electrons was off. Satellites, vibrations and surfaces are left out.", "The remaining notes are on the crystal's structure and ground state.", "Another structure of this formula, one from Alexandria in space group P2, lies 14 meV per atom below the crystal.", "The gap in r²SCAN is typically 20 to 30% too narrow, by our tests."], "structure": {"cell": {"a": 6.032, "b": 6.565, "c": 6.568}, "sites": [["Ti", "2a", 0, 0, 0], ["Ti", "4f", 0.2513, 0.5, 0], ["Sn", "2b", 0, 0.5, 0.5], ["O", "4i", 0, 0, 0.3072], ["O", "4j", 0.5, 0, 0.3105], ["O", "8n", 0.2384, 0.1997, 0]], "relaxed_in": "r²SCAN", "starting_structure": "an ordered model of a disordered alloy, made by putting other elements into a structure from the Materials Project or the Crystallography Open Database and relaxing it with the learned potential PET-OMat"}, "values": {"binding_energy_from_the_valence_band_top_eV": 526.73, "binding_energy_from_the_valence_band_top_by_site_eV": {"O1": 526.65, "O2": 526.75, "O3": 526.76}, "counted_from": "the valence band's top"}, "ground_state": {"method": "r²SCAN", "program": "dft", "energy_above_hull_meV_per_atom": 37, "magnetic_order": "none"}, "notes_on_the_results": {"notes": ["The same calculation in plain r²SCAN gives a mean of 528.10 eV. Part of that difference is the core's own, and alike in all of the element's crystals."]}, "run_times": {"this_property": ["HSE06 single point (12 atoms, 32 k-points): 8 s on 16 vCPUs (AMD EPYC).", "r²SCAN DFPT permittivity and Born charges with their ground state (12 atoms, 192 k-points, further k-points of its own for the field's response): 11 s on 16 vCPUs (AMD EPYC).", "pydefect, image-charge correction: 2 s on 4 vCPUs (AMD EPYC).", "HSE06 ΔSCF core-level binding energy from a ground state and a spin-polarised core-hole run, 3 runs (48 atoms, 2×2×2 k-mesh): 6.8 to 9.4 min each on 16 vCPUs (AMD EPYC), summing to 23 min.", "r²SCAN single point (12 atoms, 32 k-points): 6 s on 4 vCPUs (AMD EPYC).", "r²SCAN ΔSCF core-level binding energy from a ground state and a spin-polarised core-hole run, 3 runs (48 atoms, 2×2×2 k-mesh): 19 to 25 s each on 16 vCPUs (AMD EPYC), summing to 66 s.", "Together these used 6.6 vCPU-hours."]}}